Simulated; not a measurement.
{"formula": "Sc3InS6", "space_group": "R3", "property": "orbital make-up of the electronic states", "method": {"name": "r²SCAN, with Löwdin's projections of the states", "program": "our DFT code", "known_error": "In our tests on 61 crystals, our DFT code and VASP agreed within 0.05 eV on a centre and 1 point on a share nine times in ten, but another choice of orbitals often changes a share by 10 to 60% of itself, and typically moves a centre by 0.1 eV, or by 0.3 for an early metal's d and 0.7 for a metal's p."}, "notes": ["Our DFT code projects the states on free atoms' orbitals, made orthogonal by Löwdin's method, and our own script averages over energy, so counts and shares are approximate.", "A shell's centre is the mean energy of the middle 80% of its filled states, over all its element's atoms, and its marks are the means around their 10% and 90% points. Its count includes its share of the bonds, so a formally empty shell has one too.", "Energies are from the valence-band top, and states are counted down to −17 eV. A shell may have gaps between its marks, so its centre is a mean and needn't be a level. Weight in a distant band can pull a mark far out, and the centre too.", "The shares of the highest filled and the lowest empty state are means over any states that are degenerate with them. Those within 0.3 eV can differ, since a flatter band nearby can outweigh that state.", "The rest of the states lies in shells that aren't named, such as most elements' outer s, or in no orbital, as between the atoms. Most metals' empty p shells aren't projected on, so their neighbours' counts and shares take in part of that weight.", "The d shell of Sc is wide enough to take in part of the neighbours' states, so its weight in the filled states can be too high.", "These states are calculated without spin–orbit coupling, which would split In 5p.", "The remaining notes are on the crystal's structure and ground state.", "The gap in r²SCAN is typically 20 to 30% too narrow, by our tests."], "values": {"filled_shells": {"Sc 3d": {"electrons_per_atom": 1.5, "centre_eV": null, "lower_mark_eV": null, "upper_mark_eV": -0.9}, "In 5s": {"electrons_per_atom": 0.9, "centre_eV": -6.23, "lower_mark_eV": -12.5, "upper_mark_eV": -3.4}, "In 5p": {"electrons_per_atom": 1.5, "centre_eV": null, "lower_mark_eV": null, "upper_mark_eV": -1.8}, "S 3p": {"electrons_per_atom": 4.8, "centre_eV": -2.0, "lower_mark_eV": -3.9, "upper_mark_eV": -0.5}}, "shares_within_0.3_eV_of_the_valence_band_top_percent": {"S 3p": 92, "Sc 3d": 5, "the rest": 2}, "shares_within_0.3_eV_of_the_conduction_band_bottom_percent": {"Sc 3d": 58, "In 5s": 21, "S 3p": 13, "In 5p": 1, "the rest": 7}, "shares_of_the_highest_filled_state_percent": {"S 3p": 94, "Sc 3d": 3, "In 5s": 1, "the rest": 2}, "shares_of_the_lowest_empty_state_percent": {"Sc 3d": 61, "In 5s": 18, "S 3p": 13, "In 5p": 1, "the rest": 7}}, "structure": {"cell": {"a": 6.495, "c": 17.626}, "sites": [["Sc", "3a", 0, 0, 0], ["Sc", "3a", 0, 0, 0.1958], ["Sc", "3a", 0, 0, 0.5049], ["In", "3a", 0, 0, 0.7017], ["S", "9b", 0.0015, 0.69, 0.5972], ["S", "9b", 0.0107, 0.3102, 0.0975]], "relaxed_in": "r²SCAN", "starting_structure": "a calculated one from the Alexandria database"}, "ground_state": {"method": "r²SCAN", "program": "our DFT code", "energy_above_hull_meV_per_atom": 45, "magnetic_order": "none"}, "notes_on_the_results": {"notes": ["Part of Sc 3d lies far down, among the s bands, which pull its lower mark down to −9.2 eV, and can pull its centre too, which comes out at −2.63 eV, so neither is given as a value.", "Part of In 5p lies far down, among the s bands, which pull its lower mark down to −12.1 eV, and can pull its centre too, which comes out at −6.27 eV, so neither is given as a value."]}, "run_times": {"this_property": ["Our DFT code, r²SCAN single point with density of states (10 atoms, 5×5×5 k-mesh, 11×11×11 k-mesh for the density of states): 25 s on 16 vCPUs (AMD EPYC)."]}}